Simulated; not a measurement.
{"formula": "Gd3Cu3Sb4", "space_group": "I-43d", "property": "electric field gradients and quadrupole couplings", "method": {"name": "r²SCAN", "program": "dft", "known_error": "In our tests on 74 crystals, none a known magnet or with a U, 83 quadrupole couplings lay typically 10% from the measured ones, but small ones can be far off, and in four salts with nearly degenerate d orbitals Fe's Mössbauer splittings were mostly 1.6 to 3 times too large."}, "notes": ["The gradients are for atoms at rest. Vzz is the tensor's principal value of largest size. A coupling is the size of eQVzz/h, for the isotope's tabulated quadrupole moment Q (Stone, IAEA, INDC(NDS)-0833, 2021).", "Spin–orbit coupling is left out, which can move the gradients at and beside Gd and Sb. In our tests it moved some heavy elements' by next to nothing, and Bi's in Bi₂Se₃ by over half.", "The gradient at Gd is less sure than the known error says: in our tests on three metals, Gd's was 0.4 to 1.6 times the measured one.", "The remaining notes are on the crystal's structure and ground state.", "r²SCAN can choose the wrong magnetic order, or give one to a crystal that really has none."], "caution": "The crystal's structure or ground state is in some doubt; see the notes after the results.", "values": {"sites": {"Gd": {"Vzz_1e21_V_per_m2": 6.71, "asymmetry": 0.01, "isotope": "155Gd", "quadrupole_coupling_size_MHz": 206, "highest_NQR_line_MHz": 103}, "Cu": {"Vzz_1e21_V_per_m2": 0.147, "asymmetry": 0.25, "Vzz_axis": "along ⟨100⟩", "isotope": "63Cu", "quadrupole_coupling_size_MHz": 0.782, "highest_NQR_line_MHz": 0.395}, "Sb": {"Vzz_1e21_V_per_m2": -16.7, "asymmetry": 0.01, "isotope": "121Sb", "quadrupole_coupling_size_MHz": 219, "highest_NQR_line_MHz": 65.8}}}, "structure": {"cell": {"a": 9.616}, "sites": [["Gd", "12a", 0.375, 0, 0.25], ["Cu", "12b", 0.875, 0, 0.25], ["Sb", "16c", 0.0784, 0.0784, 0.0784]], "relaxed_in": "r²SCAN", "starting_structure": "a calculated one from the Materials Project"}, "ground_state": {"method": "r²SCAN", "program": "dft", "energy_above_hull_meV_per_atom": 0, "magnetic_order": "ferrimagnetic", "kind_of_order_is_decided_in_this_method": false}, "notes_on_the_results": {"notes": ["By Löwdin's projections, Cu's d orbitals hold 9.72 electrons, and dxy + dx²−y² − (dxz + dyz)/2 − dz² is +0.01, with z along the axis of Vzz. These counts move charge from anions to cations, so they compare only between sites with like neighbours, and to about 0.03 electron. A positive imbalance makes Vzz more positive, but uneven p orbitals, which aren't counted, often outweigh it.", "The gradients are those of the magnetic state, whose order, uneven filling of the orbitals or slight distortion can give a site a gradient or an asymmetry that the structure's symmetry forbids. Where it makes a site's atoms differ, the largest is given. Vzz runs from +0.138 to +0.147 at Cu. An NQR line leaves out the hyperfine field of that order, which would split it.", "The remaining notes are on the crystal's structure and ground state.", "The magnetic order is undecided, since the lowest states are too close to rank with confidence.", "The ground state's band edges weren't searched for again with spin–orbit coupling, so its gap with that may be too wide.", "In r²SCAN, a gap as narrow as this crystal's is often half the real one, or less."]}, "run_times": {"this_property": ["r²SCAN single point with electric field gradients (20 atoms, 108 k-points, spin-polarised): 1.9 min on 16 vCPUs (AMD EPYC).", "r²SCAN single point (20 atoms, 108 k-points, spin-polarised): 2.1 min on 16 vCPUs (AMD EPYC).", "Together these used 65 vCPU-minutes."]}}